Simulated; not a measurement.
{"formula": "RbTlMgCl6", "space_group": "P312", "property": "spin–orbit splittings at the band edges", "method": {"name": "r²SCAN with spin–orbit coupling", "program": "dft", "known_error": "In our tests on 11 semiconductors with no atom heavier than tellurium, r²SCAN's split-off energies were typically 5% under the measured ones (in Carrier and Wei, arXiv:cond-mat/0403409), while its gaps are usually too narrow, and its spin splittings have had only one test against measurement (Sakano et al., arXiv:1205.3005)."}, "notes": ["The bands, and so the gap, were made self-consistent with spin–orbit coupling, with no atom moved.", "Coordinates of k are in the reciprocal axes of the conventional cell.", "The remaining notes are on the crystal's structure and ground state.", "The gap of a halide in r²SCAN+rVV10 is typically 25 to 35% too narrow, by our tests."], "values": {"r²SCAN_gap_without_the_coupling_eV": 2.94, "r²SCAN_gap_with_the_coupling_eV": 2.93, "valence_top_at": "near k = (0, 0, 0.33)", "conduction_bottom_at": "Γ", "valence_spin_splitting_meV": 5, "valence_spin_splitting_coefficient_α_eV_Å": "under 0.05", "conduction_spin_splitting_meV": 0, "conduction_spin_splitting_coefficient_α_eV_Å": "under 0.05"}, "structure": {"cell": {"a": 6.605, "c": 7.167}, "sites": [["Rb", "1a", 0, 0, 0], ["Tl", "1d", "1/3", "2/3", 0.5], ["Mg", "1f", "2/3", "1/3", 0.5], ["Cl", "6l", 0.3764, 0.0113, 0.2952]], "relaxed_in": "r²SCAN+rVV10", "starting_structure": "a calculated one from the Alexandria database"}, "ground_state": {"method": "r²SCAN+rVV10", "program": "dft", "energy_above_hull_meV_per_atom": 16, "magnetic_order": "none"}, "notes_on_the_results": {"notes": ["Without the coupling, neither edge is a threefold level that lies clear of the other bands, so no split-off energy is given.", "Spins at the valence edge: the band's two branches lie 5.1 meV apart. The edge lies 0.146 Å⁻¹ from A, where time reversal makes them meet, and 1.8 meV higher than the band there. Near A they have no splitting that is linear in k, or one with a coefficient under 0.05 eV Å. The fit gives about 0.023, which is too small to be resolved here.", "Spins at the conduction edge: the band's two branches lie within 1 meV of each other. Near Γ they have no splitting that is linear in k, or one with a coefficient under 0.05 eV Å. The fit gives about 0.009, which is too small to be resolved here."]}, "run_times": {"this_property": ["r²SCAN single point, 2 runs (9 atoms): 6 s (4×4×4 k-mesh) and 9 s (150 k-points) on 4 vCPUs (AMD EPYC).", "r²SCAN single point with band energies, 2 runs (9 atoms, 4×4×4 k-mesh): 9 s (bands at 21 k-points) and 13 s (bands at 54 k-points) on 4 vCPUs (AMD EPYC).", "r²SCAN+SOC single point with band energies (9 atoms, 4×4×4 k-mesh, with a search for the band edges over many further k-points): 36 s on 16 vCPUs (Intel Xeon).", "Together these used 12 vCPU-minutes."]}}